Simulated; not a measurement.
{"formula": "SrNiO3", "space_group": "P6_3mc", "property": "Seebeck coefficient against doping and temperature", "of": {"carriers": "holes"}, "method": {"name": "Boltzmann equation at a constant relaxation time, on HSE06's bands with spin–orbit coupling", "program": "The DFT code and BoltzTraP2 26.3.1", "known_error": "In our only tests with gaps over 1 eV in r²SCAN, on three oxides and TiCoSb, whose gaps reach 2.2 eV, it fell short of all 14 measured coefficients, typically by a third. Our tests had bands that were fitted to HSE06's levels at fewer k-points."}, "notes": ["Each mass is that of one parabolic band with as many holes and the same conductivity or Seebeck coefficient.", "The values without an axis are for grains of all orientations side by side.", "While one sign of carrier conducts, the coefficient depends on how the relaxation time changes with energy, and not on its length. The second set of values has scattering in proportion to the density of states, which in doped crystals missed measurements by more, nearly always falling short, and sometimes had the wrong sign.", "Doping only moves the Fermi level in the static crystal's bands, which is crude at 10²¹ per cm³. Phonon drag and polarons are left out, and whether the crystal can be so doped or so heated isn't calculated.", "The remaining notes are on the crystal's structure and ground state.", "In a compound of low-spin Fe, Co or Ni without moments, the gap in r²SCAN+U can be too wide as well as too narrow."], "caution": "Some of these results are doubtful; see the notes after them.", "values": {"net_doping_per_cm3": [1e+18, 1e+19, 1e+20, 1e+21], "seebeck_coefficient_microvolt_per_K": {"300 K": [626, 429, 243, 138], "600 K": [789, 591, 397, 225], "900 K": [856, 658, 461, 270]}, "seebeck_coefficient_with_scattering_by_density_of_states_microvolt_per_K": {"300 K": [549, 351, 161, 36], "600 K": [665, 467, 273, 115], "900 K": [747, 548, 352, 174]}, "seebeck_coefficient_by_axis_microvolt_per_K": {"a": {"300 K": [635, 438, 253, 144], "600 K": [796, 598, 403, 227], "900 K": [857, 659, 461, 268]}, "c": {"300 K": [600, 402, 212, 112], "600 K": [763, 565, 372, 217], "900 K": [854, 656, 459, 274]}}, "conductivity_over_relaxation_time_1e18_per_ohm_m_s": {"300 K": [0.0098, 0.098, 0.95, 7.9], "600 K": [0.0084, 0.084, 0.84, 8.1], "900 K": [0.0075, 0.075, 0.75, 7.3]}, "conductivity_over_relaxation_time_by_axis_1e18_per_ohm_m_s": {"a": {"300 K": [0.011, 0.11, 1.1, 9.8], "600 K": [0.01, 0.1, 1.0, 10], "900 K": [0.0092, 0.092, 0.92, 9.0]}, "c": {"300 K": [0.0076, 0.075, 0.7, 4.1], "600 K": [0.005, 0.05, 0.49, 4.3], "900 K": [0.0042, 0.042, 0.41, 4.0]}}, "fermi_level_below_the_valence_band_top_eV": {"300 K": [-0.12, -0.06, 0.01, 0.1], "600 K": [-0.32, -0.2, -0.07, 0.06], "900 K": [-0.55, -0.37, -0.19, 0.0]}, "conductivity_mass_in_electron_masses": {"300 K": [2.9, 2.9, 3.0, 3.6], "600 K": [3.3, 3.3, 3.4, 3.5], "900 K": [3.7, 3.7, 3.8, 3.8]}, "seebeck_mass_in_electron_masses": {"300 K": [2.8, 2.8, 3.0, 5.4], "600 K": [4.9, 5.0, 5.1, 6.0], "900 K": [5.5, 5.5, 5.6, 5.7]}, "highest_power_factor_over_relaxation_time_1e10_W_per_m_K2_s": {"300 K": 15, "600 K": 41, "900 K": 53}, "doping_at_that_power_factor_per_cm3": {"300 K": 1e+21, "600 K": 1e+21, "900 K": 1e+21}, "seebeck_coefficient_at_that_power_factor_microvolt_per_K": {"300 K": 138, "600 K": 225, "900 K": 270}, "gap_of_these_bands_eV": 3.05}, "structure": {"cell": {"a": 5.386, "c": 4.765}, "sites": [["Sr", "2b", "1/3", "2/3", 0], ["Ni", "2a", 0, 0, 0.1888], ["O", "6c", 0.1532, 0.8468, 0.4371]], "relaxed_in": "r²SCAN+U (U = 2.4 eV on Ni)", "starting_structure": "a calculated one from the Alexandria database"}, "ground_state": {"method": "r²SCAN+U", "program": "dft", "energy_above_hull_meV_per_atom": 16, "magnetic_order": "none"}, "notes_on_the_results": {"notes": ["HSE06's levels were calculated at every k-point. A rough fit to them, from r²SCAN's bands, served only to choose the first of those k-points.", "The bands have a gap of 3.05 eV, against a gap of 1.72 eV in r²SCAN with spin–orbit coupling.", "Within 0.3 eV of their top, the valence bands have maxima at Γ (one valley), at a point near k = (0, 0, 0.18) (2 valleys, 0.12 eV lower) and at a point near k = (0, 0, 0.23) (2 valleys, 0.14 eV lower). Here k is in the reciprocal axes of the conventional cell. Valleys with a barrier of under 15 meV between them count as one. Where two bands cross, the interpolation can make the crossing look like a valley.", "The sums count the calculated bands' states within 1.2 eV of the band edges, with BoltzTraP2's limit on the Fermi function's argument (fd._FD_XMAX) set to 60. For the second set, our script finds the mean squared velocity at each energy in bins of 0.005 meV, on up to eight randomly shifted k-meshes.", "BoltzTraP2 interpolated the bands from 115 k-points that symmetry leaves distinct, and misses further points near the edges by about 2 meV. As a check, the sums were repeated with those further points in the interpolation, with other random shifts. That changes the given tables of Seebeck coefficients and conductivities by 2% or less, with a coefficient's size taken as at least 86 μV/K and at most 500.", "The highest power factor is sought among the dopings of 10¹⁷ to 10²¹ per cm³ that give the coefficient the carriers' own sign, and leave the Fermi level within 0.5 eV of the gap. At 300, 600 and 900 K it is still rising at one of those limits.", "The remaining notes are on the crystal's structure and ground state.", "The crystal lies 16 meV per atom above another structure of this formula, one from our own calculations in space group Pnma."]}, "run_times": {"this_property": ["r²SCAN single point, 2 runs (10 atoms): 7 s (5×5×5 k-mesh) and 10 s (392 k-points) on 4 vCPUs (AMD EPYC).", "r²SCAN single point with band energies, 2 runs (10 atoms, 5×5×5 k-mesh): 8 s (bands at 24 k-points) and 14 s (bands at 70 k-points) on 4 vCPUs (AMD EPYC).", "r²SCAN+SOC single point with band energies, 4 runs (10 atoms, 5×5×5 k-mesh): from 9 s (bands at 21 k-points) to 19 s (bands at 82 k-points) on 16 vCPUs (AMD EPYC), summing to 54 s.", "r²SCAN+SOC single point with band energies (10 atoms, 5×5×5 k-mesh, bands at 9 k-points): 19 s on 4 vCPUs (AMD EPYC).", "Gaussian-process model of a hybrid's correction to the bands, 5 runs: 1 to 4 s each on 4 vCPUs (AMD EPYC), summing to 11 s.", "HSE06+SOC single point with band energies, 4 runs (10 atoms, 36 k-points, light settings): from 2.1 min to 2.2 min (both of those: bands at 17 k-points) on 16 vCPUs (AMD EPYC), summing to 8.7 min.", "HSE06+SOC single point with band energies, 2 runs (10 atoms, 36 k-points, light settings): 65 s (bands at 3 k-points) and 12 min (bands at 152 k-points) on 16 vCPUs (Intel Xeon).", "BoltzTraP2, band interpolation and Boltzmann transport, 2 runs (10 atoms, 24 bands): 59 s (155 irreducible k-points) and 63 s (115 irreducible k-points) on 4 vCPUs (AMD EPYC).", "BoltzTraP2, band interpolation and search for valleys (10 atoms, 24 bands, 115 irreducible k-points): 7 s on 4 vCPUs (AMD EPYC).", "Together these used 6.3 vCPU-hours."]}}